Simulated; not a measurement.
{"title": "Dissociative adsorption, on bare Pd(111): W(CO)₆ dissociates at its bond to CO", "sort": "dissociative adsorption", "process": "Steps of this sort occur in chemical vapour and atomic layer deposition. These molecules and this surface are one of many combinations that were calculated for comparison, and need not be a working process.", "equation": "W(CO)₆ → W(CO)₅* + CO*", "notation": "A star marks what is bound to the surface. CO is carbonyl.", "surface": "bare Pd(111)", "molecules": ["W(CO)₆, hexacarbonyltungsten"], "series": [{"series": "on several surfaces: W(CO)₆ dissociates at its bond to CO", "what_changes": "the surface", "here": "bare Pd(111)"}, {"series": "on bare Pd(111): WL₆ dissociates at its bond to L", "what_changes": "the ligand L", "here": "CO"}], "method": {"slab": "The slab was cut from the bulk crystal, with 4 atomic layers. The lowest 2 are held at the bulk's places. The cell has r²SCAN+rVV10's own lattice constants. For this record DFT relaxed all but the 32 held atoms of the slab's 64 (Pd₆₄), in a periodic cell of 11.00 by 11.00 Å at 120° (1.05 nm²) that is 27.5 Å high.", "dft": "Plane-wave PAW DFT in our DFT code, with a cutoff of 540 eV (around which the plane waves fade out), a 3×3 mesh of k-points shifted from Γ by 0.5 and 0.5 of a step, Gaussian smearing of 0.2 eV and a dipole correction. Each gas is one molecule in a box, at the same cutoff. Structures were converged on r²SCAN+rVV10's own forces, to 0.03 eV/Å unless a doubt says otherwise, by our optimiser, in which a learned potential only chooses the next point. Each energy is then a single point with a search for lower electronic states, magnetic ones included. That search keeps the metal's magnetic order.", "search": "Paths were searched with the potential PET-MAD (PET-MAD-S 1.6, learned from r²SCAN without spin), with D3(BJ) added. From 6 choices of reacting atoms it relaxed 223 poses with the bonds half made, tried to climb from 32 of them to saddles, and drove the bonds from 20 other starts, and found 23 paths, repeats included. The choices were of these sorts: over one Pd atom; with the molecule's W brought to a Pd atom bonded to nine Pd, and its C to a Pd atom bonded to nine Pd; with only the ligand brought to a Pd atom bonded to nine Pd. A second learned potential made 158 further searches for saddles and relaxed 200 poses of the adsorbed gas. The path that is given began as the second potential's proposal. 9 of the lowest paths were then tried in DFT. The record gives one that runs downhill from the gas if there is one, and otherwise the lowest, preferring those without side reactions. Each saddle has a negative curvature in DFT, and was followed down on both sides. A lower path, or another reaction altogether, may exist. Any barrier between the gas and the path's start wasn't searched for in DFT.", "zero_point_terms": "They are harmonic, from the vibrations of 14 atoms at and around the reacting bonds, with all the others held. Each is for r²SCAN+rVV10's own states, and needn't suit a method whose value is between others.", "warnings": "The optimiser's points go through the program's interface for dynamics, which can warn of a trajectory's energy whenever the search jumps to an unrelated structure. A real change of electronic state at a given structure shows against its single point, and is then listed as a doubt."}, "known_errors": ["This sort of step missed our check against measurements. Against 10 barriers from the gas to the dissociation of H₂, CH₄ and NH₃ on elemental metals, derived from experiments, r²SCAN+rVV10 was off by 0.34 eV on average (55% of their mean size), and too low in 9. Of 24 differences over 0.3 eV between those cases, r²SCAN+rVV10 had the right sign in 24, and was off by 0.26 eV (35%) on average. Most of the references are for a rigid face, where ours relaxes. That of H₂ on Ru is on the way in from the gas, where ours is a later saddle. No precursor was checked.", "In 97 random steps of this kind, searched with one potential, a second search with twice the tries found a path more than 0.1 eV lower, or one with no barrier, in 16, where barriers averaged 0.9 eV. Three slower ones hadn't ended, and neither search can find a mechanism that wasn't among its routes.", "On our structures, mostly of non-metals, VASP's single points repeated 133 of r²SCAN+rVV10's barriers to 0.008 eV on average (1% of their mean size), and 159 reaction energies to 0.012 eV (1%). A finer k-mesh moved such values by under 0.01 eV on average (under 1%), and by 0.17 eV at most.", "Energies are electronic ones, extrapolated to no smearing, with no zero-point, thermal or entropy terms and no spin–orbit coupling. They hold for this slab and coverage, and the slab's size wasn't varied for this case."], "doubts": ["Some of these results are doubtful; see the notes after them."], "reacting_bonds": {"site_and_mechanism": "with only the ligand brought to a Pd atom bonded to nine Pd", "bonds_to_break": ["W65–C68"], "pairs_that_the_search_drew_together": ["C68–Pd53"]}, "outcome": "One saddle was found on the path.", "values": [{"quantity": "barrier", "definition": "The energy of the saddle less that of the path's start.", "eV": {"r²SCAN+rVV10": 0.02, "rev-vdW-DF2": 0.02, "RPBE": 0.02}, "agreement": "The slab's 2 methods with dispersion span 0.00 eV.", "zero_point_term_to_add_eV": {"r²SCAN+rVV10": -0.01}}, {"quantity": "saddle's energy from the gas", "definition": "The energy of the saddle less that of the reactants apart. It's negative where the saddle lies below the gas's level.", "eV": {"r²SCAN+rVV10": -2.63, "rev-vdW-DF2": -2.05, "RPBE": 0.21}, "zero_point_term_to_add_eV": {"r²SCAN+rVV10": -0.05}}, {"quantity": "reverse barrier", "definition": "The energy of the saddle less that of the path's end.", "eV": {"r²SCAN+rVV10": 1.35, "rev-vdW-DF2": 1.41, "RPBE": 1.32}, "agreement": "The slab's 2 methods with dispersion span 0.06 eV, or 4% of r²SCAN+rVV10's value.", "zero_point_term_to_add_eV": {"r²SCAN+rVV10": 0.01}}, {"quantity": "largest rise", "definition": "Each method's own largest rise from one state to a later one, between the reactants and the products, among the states that it calculated. In r²SCAN+rVV10 it's from the path's start to the saddle.", "eV": {"r²SCAN+rVV10": 0.02, "rev-vdW-DF2": 0.02, "RPBE": 0.21}, "agreement": "The slab's 2 methods with dispersion span 0.00 eV.", "zero_point_term_to_add_eV": {"r²SCAN+rVV10": -0.01}}, {"quantity": "adsorption energy", "definition": "The energy of the path's start less that of the reactants apart. It's negative where the gas binds, before it reacts. Only places near the reacting sites were searched.", "eV": {"r²SCAN+rVV10": -2.65, "rev-vdW-DF2": -2.07, "RPBE": 0.19}, "zero_point_term_to_add_eV": {"r²SCAN+rVV10": -0.04}}, {"quantity": "reaction energy", "definition": "The energy of the path's end less that of the reactants apart. It's negative where the step releases energy. The product is the minimum in which this path ends, and may not be the lowest.", "eV": {"r²SCAN+rVV10": -3.99, "rev-vdW-DF2": -3.46, "RPBE": -1.1}, "zero_point_term_to_add_eV": {"r²SCAN+rVV10": -0.06}}], "rate_constants": {"about": "log₁₀ of rates in s⁻¹ over one saddle at one site, by harmonic transition-state theory. Each takes its method's energies, and r²SCAN+rVV10's quantum vibrations of the atoms that the zero-point terms cover, with those under 50 cm⁻¹ raised to that. The spread is that of the methods with dispersion. It isn't the whole error, since tunnelling, other paths, anharmonic motion and the other atoms' entropy are left out. None is given where a barrier is too low for the theory, or from a molecule that the method binds by under 3kT. They haven't been checked against measurements, and aren't rates of growth or etching.", "tables": [{"of": "Backwards from the path's end over the saddle.", "rates": [{"celsius": 100, "log10_per_second": {"r²SCAN+rVV10": -6.0, "rev-vdW-DF2": -6.7, "RPBE": -5.5}, "spread_in_decades": 0.7}, {"celsius": 200, "log10_per_second": {"r²SCAN+rVV10": -2.1, "rev-vdW-DF2": -2.7, "RPBE": -1.8}, "spread_in_decades": 0.6}, {"celsius": 300, "log10_per_second": {"r²SCAN+rVV10": 0.4, "rev-vdW-DF2": -0.1, "RPBE": 0.7}, "spread_in_decades": 0.5}, {"celsius": 400, "log10_per_second": {"r²SCAN+rVV10": 2.1, "rev-vdW-DF2": 1.7, "RPBE": 2.4}, "spread_in_decades": 0.4}]}]}, "notes": ["A separate search over sites and conformers found no product of this equation alone that lies more than 0.05 eV below this path's.", "In the potential, 4 of the 23 paths that were found reached the product with no saddle.", "In rev-vdW-DF2 the atoms' moments differ much from r²SCAN+rVV10's in the surface before the step, the path's start, the saddle and the path's end.", "In RPBE the atoms' moments differ much from r²SCAN+rVV10's in the surface before the step, the path's start, the saddle and the path's end."], "states": {"about": "All of these are r²SCAN+rVV10's, unless a key names another method. An atom's number is its place in the cell, and a bonded neighbour is any atom within about 1.3 times the sum of the covalent radii, which at a saddle can be a mere contact. Energies count from the surface before the step, with any arriving gas far away. An imaginary wavenumber is from DFT's curvature along a direction that the optimiser's model gave, so its size is a lower limit. Stiff vibrations are the harmonic ones above 1300 cm⁻¹, of the atoms around the reacting bonds alone. Atoms' moments are Hirshfeld's. Where a molecule has no bound empty level, its LUMO is a state of its box. A d band's centre is taken from 10 eV below the Fermi level to 5 eV above. The dipole is the whole cell's, and is positive where its positive end is on top.", "in_order": [{"state": "the surface before the step", "is": "a minimum", "bonded_neighbours_Å": {"Pd53": "9 Pd at 2.75 to 2.76"}, "bader_charges_e": {"Pd53": -0.04}, "moments_muB": {"cell": 25.02, "Pd53": 0.33}, "work_function_eV": 5.27, "d_band_centres_from_the_fermi_level_eV": {"Pd53": -1.94}, "cell's_moment_by_method_muB": {"r²SCAN+rVV10": 25.0, "rev-vdW-DF2": 0.0, "RPBE": 0.0}, "dipole_e_Å": 0.0}, {"state": "the arriving gas", "is": "a molecule of WC₆O₆", "lengths_Å": {"W65–C68": 2.05}, "stiff_vibrations_per_cm": [2039, 2039, 2040, 2065, 2066, 2168], "bonded_neighbours_Å": {"W65": "C76 2.05, C68 2.05, C72 2.05, C70 2.05, C74 2.05, C66 2.05", "C68": "O69 1.14, W65 2.05"}, "bader_charges_e": {"W65": 1.63, "C68": 0.9}, "homo_lumo_gap_eV": {"r²SCAN+rVV10": 3.86}}, {"state": "the path's start", "is": "a minimum", "energy_eV": -2.65, "lengths_Å": {"W65–C68": 2.32, "C68–Pd53": 2.04}, "stiff_vibrations_per_cm": [1573, 1794, 1837, 2041, 2050, 2103], "bonded_neighbours_Å": {"Pd53": "C68 2.04, 9 Pd at 2.71 to 2.91, W65 2.83", "W65": "C74 2.00, C72 2.00, C76 2.03, C66 2.16, C70 2.25, C68 2.32, Pd58 2.77, Pd53 2.83, Pd54 2.99", "C68": "O69 1.21, Pd53 2.04, Pd57 2.08, W65 2.32"}, "bader_charges_e": {"Pd53": -0.02, "W65": 1.6, "C68": 0.66, "sum over the atoms from the gas": -0.3}, "moments_muB": {"cell": 23.62, "Pd53": 0.11, "W65": 0.04, "C68": -0.01}, "work_function_eV": 5.45, "dipole_e_Å": -0.1, "other_bonds_since_the_reactants": "Pd53–W65, Pd54–W65, Pd54–C70, Pd56–O69, Pd57–C68, Pd58–W65 and Pd58–C66 formed"}, {"state": "the saddle", "is": "a saddle", "energy_eV": -2.63, "lengths_Å": {"W65–C68": 2.54, "C68–Pd53": 2.03}, "imaginary_wavenumber_per_cm": 143, "stiff_vibrations_per_cm": [1665, 1790, 1835, 2040, 2043, 2099], "bonded_neighbours_Å": {"Pd53": "C68 2.03, 9 Pd at 2.71 to 2.91, W65 2.82", "W65": "C74 1.99, C72 2.01, C76 2.03, C66 2.15, C70 2.21, C68 2.54, Pd58 2.75, Pd53 2.82, Pd54 2.91", "C68": "O69 1.20, Pd53 2.03, Pd57 2.03, W65 2.54"}, "bader_charges_e": {"Pd53": -0.01, "W65": 1.57, "C68": 0.74, "sum over the atoms from the gas": -0.27}, "moments_muB": {"cell": 23.56, "Pd53": 0.11, "W65": 0.05, "C68": 0.0}, "work_function_eV": 5.53, "dipole_e_Å": -0.15, "other_bonds_since_the_reactants": "Pd54–W65, Pd54–C70, Pd57–C68, Pd58–W65 and Pd58–C66 formed"}, {"state": "the path's end", "is": "a minimum", "energy_eV": -3.99, "lengths_Å": {"W65–C68": 4.96, "C68–Pd53": 3.47}, "stiff_vibrations_per_cm": [1819, 1864, 1892, 1914, 1984, 2098], "bonded_neighbours_Å": {"Pd53": "C76 2.15, 9 Pd at 2.74 to 2.93, W65 2.95", "W65": "C74 2.03, C70 2.05, C72 2.08, C66 2.11, C76 2.11, Pd54 2.58, Pd58 2.62, Pd59 2.93, Pd53 2.95", "C68": "O69 1.17, Pd60 2.05, Pd57 2.05, Pd56 2.05"}, "bader_charges_e": {"Pd53": 0.02, "W65": 1.62, "C68": 0.89, "sum over the atoms from the gas": -0.17}, "moments_muB": {"cell": 21.68, "Pd53": 0.09, "W65": 0.03, "C68": -0.01}, "work_function_eV": 5.68, "dipole_e_Å": -0.24, "other_bonds_since_the_reactants": "Pd53–W65, Pd53–C76, Pd54–W65, Pd56–C68, Pd57–C68, Pd58–W65, Pd58–C72, Pd59–W65 and 2 more formed"}]}, "structures": {"about": "Positions in Å of the reacting groups and the atoms that hold them, with the vacuum along +z. The slab is periodic in its plane, so two bonded atoms may be printed a cell apart. The minima and saddles are r²SCAN+rVV10's.", "the path's start": "Pd53 2.73 6.31 12.80; Pd54 1.38 8.72 12.88; Pd56 4.14 3.86 12.71; Pd57 5.46 6.39 12.89; Pd58 4.18 8.83 12.83; Pd59 2.74 11.16 12.72; Pd60 6.88 3.98 12.71; W65 3.08 7.82 15.17; C66 4.38 9.49 14.74; O67 5.03 10.39 15.11; C68 4.02 5.88 14.32; O69 4.19 4.79 14.83; C70 1.05 8.70 14.81; O71 0.08 9.02 15.39; C72 4.57 7.24 16.37; O73 5.40 6.92 17.09; C74 2.69 9.04 16.70; O75 2.49 9.74 17.59; C76 1.91 6.42 16.06; O77 1.27 5.66 16.61", "the saddle": "Pd53 2.73 6.31 12.84; Pd54 1.36 8.72 12.86; Pd56 4.14 3.87 12.69; Pd57 5.47 6.39 12.90; Pd58 4.18 8.83 12.83; Pd59 2.74 11.16 12.72; Pd60 6.89 3.98 12.71; W65 3.00 7.93 15.14; C66 4.34 9.55 14.72; O67 5.02 10.43 15.09; C68 4.08 5.79 14.26; O69 4.20 4.83 14.96; C70 0.94 8.65 14.79; O71 -0.06 8.91 15.34; C72 4.49 7.35 16.36; O73 5.30 7.05 17.10; C74 2.59 9.20 16.61; O75 2.36 9.94 17.45; C76 1.91 6.49 16.06; O77 1.32 5.69 16.63", "the path's end": "Pd53 2.73 6.42 12.96; Pd54 1.24 8.70 12.66; Pd56 4.13 3.96 12.83; Pd57 5.55 6.31 12.79; Pd58 4.29 8.72 12.72; Pd59 2.76 11.02 12.96; Pd60 6.91 3.92 12.83; W65 2.69 8.74 14.79; C66 2.71 10.83 15.09; O67 2.70 11.82 15.70; C68 5.54 4.74 14.11; O69 5.54 4.76 15.28; C70 0.69 8.79 15.21; O71 -0.40 8.81 15.59; C72 4.77 8.72 14.86; O73 5.87 8.72 15.26; C74 2.96 8.71 16.80; O75 3.14 8.70 17.93; C76 2.59 6.66 15.09; O77 2.48 5.67 15.71"}, "notes_on_the_results": {"doubts": ["r²SCAN+rVV10 makes this slab magnetic, which is probably an artefact of the functional, and an adsorbate that quenches its moments pays for that."]}, "run_times": ["search for the step's paths with the learned potential PET-MAD and D3(BJ) (77 atoms): 2,357 s on 16 vCPUs (AMD EPYC).", "first guesses at the step's saddles with the learned potential PET-MAD and D3(BJ) (77 atoms): 401 s on 16 vCPUs (AMD EPYC).", "searches for saddles and their ends with a learned potential, and not DFT, 3 runs (77 atoms): 23 to 472 s each on one shared H100.", "turning groups about their bonds, with no energies: 3 s on 4 vCPUs (AMD EPYC).", "relaxations with a learned potential, and not DFT, 2 runs (77 atoms): 37 to 79 s each on one shared H100.", "checks of the proposed structures with the learned potential PET-MAD and D3(BJ), 2 runs (77 atoms): 27 to 142 s each on 8 vCPUs (AMD EPYC).", "r²SCAN+rVV10 relaxation in our DFT code, with the learned potential PET-MAD choosing the steps, 8 runs (64 to 77 atoms): 613 to 1,199 s each on 32 vCPUs (AMD EPYC, Intel Xeon).", "r²SCAN+rVV10 single point in our DFT code, with a search for lower electronic states, 11 runs (64 to 77 atoms): 265 to 855 s each on 32 vCPUs (AMD EPYC, AMD EPYC 9755, Intel Xeon).", "r²SCAN+rVV10 relaxation of a molecule in our DFT code, with the learned potential PET-MAD choosing the steps, 2 runs (13 atoms): 105 to 215 s each on 8 vCPUs (AMD EPYC).", "r²SCAN+rVV10 single point of a molecule in our DFT code, with a search for lower electronic states (13 atoms): 50 s on 8 vCPUs (AMD EPYC).", "r²SCAN+rVV10 search for saddles and their ends in our DFT code, with the learned potential PET-MAD choosing the steps (77 atoms): 43,012 s on 32 vCPUs (Intel Xeon).", "search for the lowest product with the learned potential PET-MAD and D3(BJ) (77 atoms): 255 s on 16 vCPUs (AMD EPYC).", "rev-vdW-DF2 single point of a molecule in our DFT code, with a search for lower electronic states (13 atoms): 41 s on 8 vCPUs (AMD EPYC).", "RPBE single point of a molecule in our DFT code, with a search for lower electronic states (13 atoms): 24 s on 8 vCPUs (AMD EPYC).", "rev-vdW-DF2 single point in our DFT code, with a search for lower electronic states (64 atoms): 360 s on 32 vCPUs (AMD EPYC).", "RPBE single point in our DFT code, with a search for lower electronic states (64 atoms): 373 s on 32 vCPUs (AMD EPYC).", "rev-vdW-DF2 single points on 3 structures in our DFT code, with a search for lower electronic states (77 atoms): 574 s on 32 vCPUs (AMD EPYC).", "RPBE single points on 3 structures in our DFT code, with a search for lower electronic states (77 atoms): 806 s on 32 vCPUs (Intel Xeon).", "r²SCAN+rVV10 force constants by finite differences in our DFT code, 4 runs (64 to 77 atoms): 441 to 8,629 s each on 32 vCPUs (AMD EPYC, AMD EPYC 9755, Intel Xeon).", "r²SCAN+rVV10 force constants by finite differences in our DFT code (13 atoms): 570 s on 8 vCPUs (AMD EPYC)."]}